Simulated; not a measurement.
{"formula": "VMoB3", "space_group": "Cmcm", "property": "electric field gradients and quadrupole couplings", "method": {"name": "r²SCAN", "program": "dft", "known_error": "In our tests on 74 crystals, 83 quadrupole couplings of various elements lay typically 10% from the measured ones, and within 25% four times in five, though small ones can be far off."}, "notes": ["The gradients are for atoms at rest. Vzz is the tensor's principal value of largest size. A coupling is the size of eQVzz/h, for the isotope's tabulated quadrupole moment Q (Stone, IAEA, INDC(NDS)-0833, 2021). A site's number counts its element's sites in the structure's order."], "caution": "Some of these results are doubtful; see the notes after them.", "values": {"sites": {"V": {"Vzz_1e21_V_per_m2": -1.59, "asymmetry": 0.04, "isotope": "51V", "quadrupole_coupling_size_MHz": 2.0, "highest_NQR_line_MHz": 0.429}, "Mo": {"Vzz_1e21_V_per_m2": 4.87, "asymmetry": 0.24, "isotope": "95Mo", "quadrupole_coupling_size_MHz": 2.59, "highest_NQR_line_MHz": 0.769}, "B1": {"Vzz_1e21_V_per_m2": 0.19, "asymmetry": 0.32, "Vzz_axis": "along b", "isotope": "11B", "quadrupole_coupling_size_MHz": 0.188, "highest_NQR_line_MHz": 0.096}, "B2": {"Vzz_1e21_V_per_m2": -0.26, "asymmetry": 0.3, "Vzz_axis": "along c", "isotope": "11B", "quadrupole_coupling_size_MHz": 0.256, "highest_NQR_line_MHz": 0.13}, "B3": {"Vzz_1e21_V_per_m2": 0.21, "asymmetry": 0.86, "Vzz_axis": "along c", "isotope": "11B", "quadrupole_coupling_size_MHz": 0.211, "highest_NQR_line_MHz": 0.118}}}, "structure": {"cell": {"a": 3.12, "b": 18.671, "c": 3.021}, "sites": [["V", "4c", 0, 0.2039, 0.25], ["Mo", "4c", 0, 0.9265, 0.25], ["B", "4c", 0, 0.3262, 0.25], ["B", "4c", 0, 0.5238, 0.25], ["B", "4c", 0, 0.6215, 0.25]], "relaxed_in": "r²SCAN", "starting_structure": "a calculated one from the Alexandria database"}, "ground_state": {"method": "r²SCAN", "program": "dft", "energy_above_hull_meV_per_atom": 94, "magnetic_order": "none"}, "notes_on_the_results": {"notes": ["By Löwdin's projections, B1's p orbital along the axis of Vzz holds 0.91 electrons, and the two across it 0.89 each on average; B2's p orbital along the axis of Vzz holds 0.86 electrons, and the two across it 0.86 each on average; B3's p orbital along the axis of Vzz holds 0.83 electrons, and the two across it 0.89 each on average. These counts move charge from anions to cations, so they compare only between sites with like neighbours, and to about 0.03 electron. In our tests an imbalance of under 0.2 electron followed the gradient poorly.", "At V and Mo, a coarser mesh of k-points may change the gradient by up to a quarter, or by 0.04 × 10²¹ V/m² where it is small.", "Where the asymmetry is near 1, Vzz's sign and axis say little."]}, "run_times": {"this_property": ["r²SCAN single point with electric field gradients, 2 runs (10 atoms): 8 s (2,080 k-points) and 18 s (4,788 k-points) on 16 vCPUs (AMD EPYC).", "r²SCAN single point (10 atoms, 960 k-points): 14 s on 4 vCPUs (Intel Xeon).", "Together these used 7.9 vCPU-minutes."]}}